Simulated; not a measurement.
{"material": "AlN with Mg on 16.7% of the cation sites and Zr on 16.7% of the cation sites, as a (0001) film at +3% biaxial strain", "series": ["AlN with 8 Mg on cation sites and 8 X on cation sites, in a cell of 48 formula units, as a film at +3% strain: the element X changes", "AlN with n Mg on cation sites and n Zr on cation sites, in a cell of 48 formula units, as a film at +3% strain: the number n changes", "AlN with 8 Mg on cation sites and 8 Zr on cation sites, in a cell of 48 formula units, as a film: the strain changes", "AlN with 8 X on cation sites and 8 Zr on cation sites, in a cell of 48 formula units, as a film at +3% strain: the element X changes"], "method": "Plane-wave PAW DFT in our DFT code, with static nuclei, in a neutral periodic cell of 48 formula units, Al32Mg8Zr8N48. Structures were searched with the learned potential PET-MAD, which also proposed the steps, and relaxed on r²SCAN+rVV10's forces at the k-point (¼, ¼, ¼). Values in r²SCAN, PBEsol and LDA are each relaxed again in that functional, on its own lattice, and HSE06's are single points on the r²SCAN+rVV10 structures. Energies, gaps and charges are taken on four k-points that include Γ, after a search for lower electronic states, which also tries spin in the main method, and in the others if the gap is narrow. A gap is between the last filled and the first empty level there, a defect's included. The smooth cutoff is centred at 570 eV, or 510 eV in HSE06. The film is a bulk cell with no surfaces, whose plane is held at this strain from the same composition's stress-free wurtzite phase (positive is tensile). Its height is free. The cations are in one fixed quasi-random arrangement. Coordinations are Hoppe's effective ones, with their weighted bond lengths. The dopants' and vacancies' sites aren't searched again in the reversed state, so it can differ in energy. Uniform reversal is a climbing elastic band on which the columns of atoms along c are held in step. The atoms are otherwise free. A barrier is its top over the starting state. That top wasn't tested for a second unstable direction, so a lower way may lie beside it. The polarisation is half the charge that a reversal moves along c, by Berry phases. Those phases, and the images' and the reversed state's energies, are at (¼, ¼, ¼). The steepest slope is the field along c at which the band's own path would run downhill throughout. Nothing is relaxed in a field, so it only estimates the intrinsic coercive field. Real films switch by nuclei and moving walls, at lower fields. The free path holds no atoms, and its barrier depends on the cell's size. It was searched with PET-MAD, on which its way between the saddles rests. The other methods have only the saddle that is highest in the main one.", "known_errors": ["The checks against measurements give mean differences, for r²SCAN+rVV10 unless another method is named. Our marks were set beforehand. A value's is in brackets, and changes between compositions or stresses have to be within 50% of their size, with 80% going the right way.", "The polarisation, against the remanent one of AlScN, AlBN, AlYN, AlGdN, GaScN and ZnMgO films: 7% off on 15 values (mark 10%); the changes are 37% off; 6 of 6 go the right way. This met our marks.", "The steepest slope of a uniform reversal's energy against its polarisation, in stress-free cells, against alloy films' coercive fields: 4.0 times as large on 9 values (mark 50%). This missed our marks. In clamped AlScN it's 6 times. Films switch by nuclei and moving walls.", "That slope's relative changes, against those of coercive fields: the changes are 39% off; 12 of 14 go the right way. This met our marks.", "Barriers have no measured values. Other dopants weren't checked, nor the effects of vacancies.", "VASP's r²SCAN+rVV10 differs by 1% on 6 barriers (of 228 meV per formula unit on average).", "In undoped crystals, on 24 barriers (of 409 meV per formula unit on average), the differences from the RPA are 3% for r²SCAN+rVV10, 4% for r²SCAN, 8% for PBEsol, 4% for LDA and 2% for HSE06.", "The free path is searched twice, the second time harder, and the lower sound one is kept. ", "Our DFT code warns that the Berry phases' mesh is coarse, but 2×2×4 k-points changed 7 polarisations by 0.2% at most.", "Another quasi-random arrangement of the dopants changed 12 uniform barriers by 4% on average, and 19 meV per formula unit at most."], "starting_state": {"r²SCAN+rVV10": {"a_A": 3.34, "c_A": 4.858, "c_over_a": 1.454, "mean_u": 0.4077, "least_and_most_buckling_of_a_column_A": [0.23, 0.57], "volume_per_cation_site_A3": 23.47, "by_element": {"Al": {"coordination": 3.9, "bond_A": 1.924, "bader_charge_e": 2.49}, "Mg": {"coordination": 4.0, "bond_A": 2.096, "bader_charge_e": 1.7}, "Zr": {"coordination": 4.1, "bond_A": 2.091, "bader_charge_e": 2.31}, "N": {"coordination": 3.8, "bond_A": 1.967, "bader_charge_e": -2.33}}, "mean_stress_in_the_plane_GPa": 8.2}, "gap_eV": {"r²SCAN+rVV10": 2.04, "HSE06": 2.82}}, "uniform_reversal": {"by the layered hexagonal structure": {"motion": "Each buckled layer flattens, and buckles the other way.", "barrier_meV_per_formula_unit": {"r²SCAN+rVV10": 90.9, "r²SCAN": 99.9, "PBEsol": 62.4, "LDA": 57.4, "HSE06": 88.6}, "polarisation_uC_per_cm2": {"r²SCAN+rVV10": 94.2, "r²SCAN": 95.3, "PBEsol": 90.2, "LDA": 89.9}, "steepest_slope_as_a_field_there_and_back_MV_per_cm": {"r²SCAN+rVV10": [11.7, 10.9], "r²SCAN": [12.5, 11.7], "PBEsol": [8.7, 8.1], "LDA": [8.4, 7.7]}, "reversed_state's_energy_meV_per_formula_unit": {"r²SCAN+rVV10": -6.0, "r²SCAN": -5.7, "PBEsol": -6.4, "LDA": -6.8}, "r²SCAN+rVV10": {"anions'_mean_travel_against_the_cations_A": 0.895, "effective_charge_of_an_anion_over_that_travel_e": -3.08, "images": {"charge_switched_uC_per_cm2": [0.0, 7.8, 17.9, 30.3, 45.5, 65.5, 89.2, 118.7, 140.4, 157.0, 169.7, 180.0, 188.4], "energy_meV_per_formula_unit": [0.0, 5.8, 21.7, 42.6, 64.3, 83.1, 90.8, 79.7, 58.1, 35.1, 14.9, 0.0, -6.0], "largest_force_left_eV_per_A": 0.06}}, "top": {"r²SCAN+rVV10": {"a_A": 3.34, "c_A": 4.399, "c_over_a": 1.317, "mean_u": 0.4952, "least_and_most_buckling_of_a_column_A": [0.0, 0.04], "volume_per_cation_site_A3": 21.26, "by_element": {"Al": {"coordination": 4.0, "bond_A": 1.922, "bader_charge_e": 2.51}, "Mg": {"coordination": 4.5, "bond_A": 2.067, "bader_charge_e": 1.7}, "Zr": {"coordination": 4.6, "bond_A": 2.079, "bader_charge_e": 2.29}, "N": {"coordination": 4.1, "bond_A": 1.964, "bader_charge_e": -2.34}}, "mean_stress_in_the_plane_GPa": -9.0}, "gap_eV": {"r²SCAN+rVV10": 1.04, "HSE06": 1.74}}}}, "lowest_free_path_found": {"search": "PET-MAD relaxed 10 paths, towards 1 reversed state. The one that was kept, by its r²SCAN+rVV10 top, began as the route by the layered hexagonal structure, taken by single columns. It has 13 high summits in PET-MAD, of which r²SCAN+rVV10 refined 1.", "barrier_meV_per_formula_unit": {"r²SCAN+rVV10": 44.4, "r²SCAN": 44.5, "PBEsol": 39.5, "LDA": 38.4, "HSE06": 43.5}, "r²SCAN+rVV10": {"barrier_eV_per_cell": 2.13, "barrier_over_the_lowest_uniform_one": 0.49, "columns_at_the_top": {"under a fifth of the way": 7, "on their way": 1, "over four fifths of the way": 16}}, "top": {"r²SCAN+rVV10": {"a_A": 3.34, "c_A": 4.805, "c_over_a": 1.439, "mean_u": 0.5246, "least_and_most_buckling_of_a_column_A": [-0.53, 0.51], "volume_per_cation_site_A3": 23.22, "by_element": {"Al": {"coordination": 3.9, "bond_A": 1.915, "bader_charge_e": 2.49}, "Mg": {"coordination": 4.1, "bond_A": 2.103, "bader_charge_e": 1.7}, "Zr": {"coordination": 4.2, "bond_A": 2.097, "bader_charge_e": 2.32}, "N": {"coordination": 3.8, "bond_A": 1.96, "bader_charge_e": -2.33}}, "mean_stress_in_the_plane_GPa": 5.3}, "gap_eV": {"r²SCAN+rVV10": 2.08, "HSE06": 2.84}}}, "changes": {"from": "AlN with Mg on 16.7% of the cation sites and Zr on 16.7% of the cation sites, as a (0001) film at 0% biaxial strain", "the barrier to uniform reversal by the layered hexagonal structure, in meV per formula unit": {"r²SCAN+rVV10": -164.6, "r²SCAN": -163.2, "PBEsol": -156.7, "LDA": -161.1, "HSE06": -161.3, "methods_agree_on_the_sign": "yes"}, "the barrier on the lowest free path found, in meV per formula unit": {"r²SCAN+rVV10": -16.6, "r²SCAN": -14.2, "PBEsol": -20.6, "LDA": -22.9, "HSE06": -15.0, "methods_agree_on_the_sign": "yes"}, "the polarisation that reverses by the layered hexagonal structure, in μC/cm²": {"r²SCAN+rVV10": -20.7, "r²SCAN": -19.9, "PBEsol": -23.2, "LDA": -24.4, "methods_agree_on_the_sign": "yes"}}, "r²SCAN+rVV10_structure_at_the_top_by_the_layered_hexagonal_structure": {"cell_A": [[10.021, 0.0, 0.0], [0.0, 11.571, 0.0], [0.0, 0.0, 8.799]], "fractional_positions": {"Al": "0.9953 0.0117 0.9778; 0.1633 0.2453 0.9816; 0.9995 0.1631 0.2326; 0.9897 0.0054 0.4785; 0.1609 0.2457 0.4757; 0.9990 0.1683 0.7242; 0.1614 0.4090 0.7252; 0.9955 0.6731 0.2323; 0.1661 0.9347 0.2302; 0.9937 0.4989 0.4829; 0.9901 0.6688 0.7231; 0.1642 0.9334 0.7257; 0.3303 0.1659 0.2377; 0.5019 0.4058 0.2311; 0.5053 0.2433 0.4856; 0.3370 0.4952 0.9693; 0.5067 0.7504 0.9514; 0.5006 0.9244 0.2245; 0.5117 0.7560 0.5041; 0.5017 0.9201 0.7328; 0.8326 0.2418 0.9650; 0.6669 0.1566 0.2348; 0.6702 0.9937 0.4791; 0.8303 0.2415 0.4927; 0.6694 0.1572 0.7232; 0.8318 0.4108 0.7232; 0.6630 0.4999 0.9553; 0.8362 0.9244 0.2146; 0.6694 0.5007 0.5022; 0.8301 0.7586 0.4881; 0.6752 0.6689 0.7306; 0.8352 0.9225 0.7417", "Mg": "0.1656 0.4089 0.2306; 0.3368 0.0019 0.9754; 0.3418 0.0046 0.4803; 0.3272 0.1643 0.7188; 0.5058 0.4122 0.7268; 0.3373 0.6673 0.7295; 0.6668 0.9945 0.9780; 0.8300 0.7591 0.9681", "Zr": "0.0006 0.4966 0.9733; 0.1650 0.7641 0.9690; 0.1616 0.7607 0.4836; 0.5010 0.2464 0.9678; 0.3421 0.6665 0.2220; 0.3345 0.4888 0.4893; 0.8265 0.4057 0.2360; 0.6725 0.6694 0.2237", "N": "0.9985 0.0044 0.2275; 0.1598 0.2385 0.2286; 0.9940 0.1675 0.4780; 0.1489 0.4122 0.4800; 0.9979 0.0066 0.7233; 0.1523 0.2528 0.7232; 0.9970 0.1730 0.9735; 0.1764 0.4110 0.9709; 0.9942 0.5113 0.2289; 0.1584 0.7590 0.2257; 0.9868 0.6619 0.4781; 0.1528 0.9301 0.4722; 0.9953 0.5008 0.7227; 0.1512 0.7596 0.7245; 0.9968 0.6684 0.9726; 0.1536 0.9331 0.9780; 0.3350 0.0014 0.2297; 0.5063 0.2448 0.2323; 0.3329 0.1848 0.4665; 0.5174 0.4095 0.4735; 0.3336 0.9886 0.7229; 0.5125 0.2404 0.7220; 0.3227 0.1727 0.9855; 0.5021 0.4256 0.9785; 0.3439 0.4910 0.2235; 0.5059 0.7622 0.2248; 0.3462 0.6717 0.4752; 0.5128 0.9103 0.4756; 0.3229 0.4922 0.7259; 0.5150 0.7515 0.7256; 0.3426 0.6619 0.9741; 0.4999 0.9043 0.9755; 0.6685 0.9970 0.2345; 0.8319 0.2336 0.2285; 0.6698 0.1612 0.4759; 0.8314 0.4122 0.4841; 0.6700 0.9970 0.7174; 0.8315 0.2479 0.7229; 0.6783 0.1642 0.9765; 0.8204 0.4069 0.9704; 0.6553 0.4928 0.2261; 0.8444 0.7611 0.2332; 0.6703 0.6642 0.4813; 0.8363 0.9176 0.4759; 0.6801 0.5052 0.7256; 0.8338 0.7546 0.7182; 0.6629 0.6599 0.9711; 0.8458 0.9253 0.9746"}}, "run_times": ["one route's r²SCAN+rVV10 relaxations and elastic bands in our DFT code, with starts and steps from PET-MAD (96 atoms): 600 s on 8 vCPUs (AMD EPYC 9755).", "a search for paths with PET-MAD, and its r²SCAN+rVV10 saddles in our DFT code, 2 runs (96 atoms): 2,284 to 5,405 s each on 16 vCPUs (AMD EPYC 9755, Intel Xeon 6975P-C).", "r²SCAN+rVV10 single points in our DFT code, with a search for lower electronic states and Bader charges (96 atoms): 390 s on 8 vCPUs (AMD EPYC 9755).", "the phases, bands and saddle relaxed again in r²SCAN, in our DFT code, with steps from PET-MAD (96 atoms): 423 s on 8 vCPUs (AMD EPYC 9755).", "r²SCAN single points in our DFT code, with a search for lower electronic states (96 atoms): 229 s on 8 vCPUs (AMD EPYC 9755).", "the phases, bands and saddle relaxed again in PBEsol, in our DFT code, with steps from PET-MAD (96 atoms): 347 s on 8 vCPUs (AMD EPYC 9755).", "PBEsol single points in our DFT code, with a search for lower electronic states (96 atoms): 53 s on 8 vCPUs (AMD EPYC 9755).", "the phases, bands and saddle relaxed again in LDA, in our DFT code, with steps from PET-MAD (96 atoms): 404 s on 8 vCPUs (AMD EPYC 9755).", "LDA single points in our DFT code, with a search for lower electronic states (96 atoms): 200 s on 8 vCPUs (AMD EPYC 9755).", "HSE06 single points in our DFT code, with a search for lower electronic states (96 atoms): 52 s on one H100.", "r²SCAN+rVV10 single points in our DFT code, with a search for lower electronic states and Berry phases (96 atoms): 404 s on 8 vCPUs (AMD EPYC 9755).", "r²SCAN single points in our DFT code, with a search for lower electronic states and Berry phases (96 atoms): 391 s on 8 vCPUs (AMD EPYC 9755).", "PBEsol single points in our DFT code, with a search for lower electronic states and Berry phases (96 atoms): 96 s on 8 vCPUs (AMD EPYC 9755).", "LDA single points in our DFT code, with a search for lower electronic states and Berry phases (96 atoms): 85 s on 8 vCPUs (AMD EPYC 9755)."]}